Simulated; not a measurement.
{"material": "amorphous Ta₀.₇Al₀.₃O₂.₂ on 4H-SiC", "family": "amorphous insulators on GaN and silicon carbide", "design": {"channel": "4H-SiC", "host": "Ta", "guest": "Al", "share": 0.3, "nitrogen": 0}, "what": "one periodic stack of amorphous Ta₀.₇Al₀.₃O₂.₂ and 4H-SiC(0001), with two interfaces", "formula": "Al9Ta21C120H24O78Si120", "method": "Quenched from the melt with the learned potential PET-MAD, and partly relaxed in r²SCAN with the channel's inner planes held. The barriers use this stack's line-up, HSE06 edges for the channel, and dielectric-dependent PBE0 edges for the vibrating glass. The channel is two mirrored halves, whose backs are capped with hydrogen and face each other across a gap.", "check_against_measurements": {"summary": "Barriers for holes were compared with 18 photoemission values from three groups, mostly of simple oxides on GaN. A change of insulator within one group's values was 0.63 eV off, against 1.03 eV for predicting no change, but among the metal oxides alone it was hardly better than predicting no change. Barriers for electrons failed the same check (1.6 eV off, no better than no change), and oxynitrides, the interface's own dipole and the other properties are unchecked.", "properties": {"barrier for holes": {"bar": "missed, with an error in a change of 0.63 eV, where 0.5 was allowed and predicting no change gives 1.03", "least_change_taken_as_resolved": "0.65 eV"}}, "failed": {"barrier for electrons": "an error in a change of 1.63 eV, against a bar of 0.50 and 1.60 for predicting no change"}}, "known_limit": "Against 12 measured cases on GaN and SiC, ten of this method's conduction edges were within about 0.8 eV, as often high as low. MgO's was about 3 eV too low, and that of an oxide of Al and Ti 1.5 eV too high. So a change in the barrier for electrons between insulators was no better than predicting none.", "caveats": ["By our own rule, a cell is partly crystallised if its cations' strongest Bragg peak is over half a perfect crystal's. Glassy ones have 0.15 to 0.4 of it, and some lie between.", "The hybrid's gaps of these glasses can miss those of real films by about 2 eV either way. Silica's is 9.9 eV against a measured 8.9 (Afanas'ev and Stesmans, 2000), and MgO's barriers on GaN are 2.3 eV for holes and 0.1 for electrons, against a measured 1.2 and 2.8 (Supardan and colleagues, 2019)."], "quench_ps": 13.8, "partly_crystallised": false, "strongest_bragg_peak_of_the_cations": 0.261, "barriers_ev": {"electrons": 0.103, "holes": 2.848}, "r2scan_gap_at_one_k_point_ev": 2.007, "largest_force_left_ev_angstrom": 0.093, "structure_from_learned_potential": {"lattice_angstrom": [[9.228, 5.328, 0.0], [-9.228, 5.328, 0.0], [0.0, 0.0, 45.67]], "sites_fractional": [["Si", 0.9985, 0.4999, 0.5996], ["Si", 0.1635, 0.8347, 0.5983], ["Si", 0.9991, 0.0025, 0.5993], ["Si", 0.1658, 0.3368, 0.5998], ["Si", 0.3308, 0.6671, 0.6002], ["Si", 0.3305, 0.1672, 0.5976], ["Si", 0.4996, 0.5016, 0.6015], ["Si", 0.6688, 0.8396, 0.6024], ["Si", 0.4928, 0.0014, 0.601], ["Si", 0.6678, 0.33, 0.6023], ["Si", 0.8363, 0.6725, 0.6011], ["Si", 0.8325, 0.1682, 0.5993], ["C", 0.1648, 0.6675, 0.5859], ["C", 0.3303, 0.0001, 0.5849], ["C", 0.1644, 0.1693, 0.5859], ["C", 0.3347, 0.502, 0.5863], ["C", 0.4991, 0.8357, 0.5881], ["C", 0.5025, 0.3356, 0.5874], ["C", 0.6668, 0.6696, 0.5882], ["C", 0.8333, 0.0023, 0.586], ["C", 0.6636, 0.1651, 0.5866], ["C", 0.8311, 0.5012, 0.5878], ["C", 0.9984, 0.8362, 0.5853], ["C", 0.9983, 0.3344, 0.5855], ["Si", 0.1663, 0.6666, 0.5448], ["Si", 0.333, 0.9997, 0.5444], ["Si", 0.1658, 0.167, 0.5447], ["Si", 0.3339, 0.5005, 0.5451], ["Si", 0.5001, 0.834, 0.5459], ["Si", 0.5013, 0.3343, 0.5455], ["Si", 0.6666, 0.6674, 0.546], ["Si", 0.8331, 0.0001, 0.545], ["Si", 0.6658, 0.1663, 0.5453], ["Si", 0.8325, 0.5, 0.5457], ["Si", 0.9994, 0.8337, 0.5446], ["Si", 0.9997, 0.3334, 0.5447], ["C", 0.1667, 0.5, 0.5313], ["C", 0.3333, 0.8333, 0.5313], ["C", 0.1667, 1.0, 0.5313], ["C", 0.3333, 0.3333, 0.5313], ["C", 0.5, 0.6667, 0.5313], ["C", 0.5, 0.1667, 0.5313], ["C", 0.6667, 0.5, 0.5313], ["C", 0.8333, 0.8333, 0.5313], ["C", 0.6667, 1.0, 0.5313], ["C", 0.8333, 0.3333, 0.5313], ["C", 0.0, 0.6667, 0.5313], ["C", 0.0, 0.1667, 0.5313], ["Si", 0.1667, 0.5, 0.4898], ["Si", 0.3333, 0.8333, 0.4898], ["Si", 0.1667, 1.0, 0.4898], ["Si", 0.3333, 0.3333, 0.4898], ["Si", 0.5, 0.6667, 0.4898], ["Si", 0.5, 0.1667, 0.4898], ["Si", 0.6667, 0.5, 0.4898], ["Si", 0.8333, 0.8333, 0.4898], ["Si", 0.6667, 1.0, 0.4898], ["Si", 0.8333, 0.3333, 0.4898], ["Si", 0.0, 0.6667, 0.4898], ["Si", 0.0, 0.1667, 0.4898], ["C", 0.1667, 0.6667, 0.476], ["C", 0.3333, 0.0, 0.476], ["C", 0.1667, 0.1667, 0.476], ["C", 0.3333, 0.5, 0.476], ["C", 0.5, 0.8333, 0.476], ["C", 0.5, 0.3333, 0.476], ["C", 0.6667, 0.6667, 0.476], ["C", 0.8333, 0.0, 0.476], ["C", 0.6667, 0.1667, 0.476], ["C", 0.8333, 0.5, 0.476], ["C", 0.0, 0.8333, 0.476], ["C", 0.0, 0.3333, 0.476], ["Si", 0.1667, 0.6667, 0.4346], ["Si", 0.3333, 0.0, 0.4346], ["Si", 0.1667, 0.1667, 0.4346], ["Si", 0.3333, 0.5, 0.4346], ["Si", 0.5, 0.8333, 0.4346], ["Si", 0.5, 0.3333, 0.4346], ["Si", 0.6667, 0.6667, 0.4346], ["Si", 0.8333, 0.0, 0.4346], ["Si", 0.6667, 0.1667, 0.4346], ["Si", 0.8333, 0.5, 0.4346], ["Si", 0.0, 0.8333, 0.4346], ["Si", 0.0, 0.3333, 0.4346], ["C", 1.0, 0.5, 0.421], ["C", 0.1667, 0.8333, 0.421], ["C", 0.0, 0.0, 0.421], ["C", 0.1667, 0.3333, 0.421], ["C", 0.3333, 0.6667, 0.421], ["C", 0.3333, 0.1667, 0.421], ["C", 0.5, 0.5, 0.421], ["C", 0.6667, 0.8333, 0.421], ["C", 0.5, 1.0, 0.421], ["C", 0.6667, 0.3333, 0.421], ["C", 0.8333, 0.6667, 0.421], ["C", 0.8333, 0.1667, 0.421], ["Si", 1.0, 0.5, 0.3795], ["Si", 0.1667, 0.8333, 0.3795], ["Si", 0.0, 0.0, 0.3795], ["Si", 0.1667, 0.3333, 0.3795], ["Si", 0.3333, 0.6667, 0.3795], ["Si", 0.3333, 0.1667, 0.3795], ["Si", 0.5, 0.5, 0.3795], ["Si", 0.6667, 0.8333, 0.3795], ["Si", 0.5, 1.0, 0.3795], ["Si", 0.6667, 0.3333, 0.3795], ["Si", 0.8333, 0.6667, 0.3795], ["Si", 0.8333, 0.1667, 0.3795], ["C", 0.1667, 0.6667, 0.3657], ["C", 0.3333, 0.0, 0.3657], ["C", 0.1667, 0.1667, 0.3657], ["C", 0.3333, 0.5, 0.3657], ["C", 0.5, 0.8333, 0.3657], ["C", 0.5, 0.3333, 0.3657], ["C", 0.6667, 0.6667, 0.3657], ["C", 0.8333, 0.0, 0.3657], ["C", 0.6667, 0.1667, 0.3657], ["C", 0.8333, 0.5, 0.3657], ["C", 0.0, 0.8333, 0.3657], ["C", 0.0, 0.3333, 0.3657], ["H", 0.1667, 0.6667, 0.3423], ["H", 0.3333, 0.0, 0.3423], ["H", 0.1667, 0.1667, 0.3423], ["H", 0.3333, 0.5, 0.3423], ["H", 0.5, 0.8333, 0.3423], ["H", 0.5, 0.3333, 0.3423], ["H", 0.6667, 0.6667, 0.3423], ["H", 0.8333, 0.0, 0.3423], ["H", 0.6667, 0.1667, 0.3423], ["H", 0.8333, 0.5, 0.3423], ["H", 0.0, 0.8333, 0.3423], ["H", 0.0, 0.3333, 0.3423], ["Si", 0.0006, 0.5019, 0.0002], ["Si", 0.1615, 0.8347, 0.0002], ["Si", 0.0031, 0.0074, 0.9985], ["Si", 0.1697, 0.3389, 0.0005], ["Si", 0.3357, 0.6783, 0.9996], ["Si", 0.336, 0.171, 0.0021], ["Si", 0.5042, 0.5043, 0.9987], ["Si", 0.6621, 0.8403, 0.9985], ["Si", 0.498, 0.0069, 0.0007], ["Si", 0.6675, 0.3405, 0.9994], ["Si", 0.8326, 0.6714, 0.0002], ["Si", 0.8322, 0.1702, 0.0005], ["C", 0.1653, 0.669, 0.0135], ["C", 0.3297, 0.0005, 0.0144], ["C", 0.1684, 0.1723, 0.0138], ["C", 0.3367, 0.5074, 0.012], ["C", 0.5001, 0.8408, 0.0145], ["C", 0.502, 0.3389, 0.0145], ["C", 0.6665, 0.6733, 0.0127], ["C", 0.8332, 0.0034, 0.0125], ["C", 0.6671, 0.1725, 0.0134], ["C", 0.8353, 0.5048, 0.0136], ["C", 0.998, 0.8383, 0.0137], ["C", 0.0007, 0.3357, 0.014], ["Si", 0.1664, 0.667, 0.055], ["Si", 0.3325, 0.9995, 0.0554], ["Si", 0.1666, 0.1675, 0.0552], ["Si", 0.3344, 0.5015, 0.0544], ["Si", 0.5002, 0.8345, 0.0552], ["Si", 0.5007, 0.3347, 0.0553], ["Si", 0.6665, 0.668, 0.0546], ["Si", 0.8331, 0.0001, 0.0545], ["Si", 0.6668, 0.1677, 0.055], ["Si", 0.8337, 0.5008, 0.055], ["Si", 0.9995, 0.8343, 0.055], ["Si", 0.0, 0.3336, 0.0553], ["C", 0.1667, 0.5, 0.0688], ["C", 0.3333, 0.8333, 0.0688], ["C", 0.1667, 1.0, 0.0688], ["C", 0.3333, 0.3333, 0.0688], ["C", 0.5, 0.6667, 0.0688], ["C", 0.5, 0.1667, 0.0688], ["C", 0.6667, 0.5, 0.0688], ["C", 0.8333, 0.8333, 0.0688], ["C", 0.6667, 1.0, 0.0688], ["C", 0.8333, 0.3333, 0.0688], ["C", 0.0, 0.6667, 0.0688], ["C", 0.0, 0.1667, 0.0688], ["Si", 0.1667, 0.5, 0.1103], ["Si", 0.3333, 0.8333, 0.1103], ["Si", 0.1667, 1.0, 0.1103], ["Si", 0.3333, 0.3333, 0.1103], ["Si", 0.5, 0.6667, 0.1103], ["Si", 0.5, 0.1667, 0.1103], ["Si", 0.6667, 0.5, 0.1103], ["Si", 0.8333, 0.8333, 0.1103], ["Si", 0.6667, 1.0, 0.1103], ["Si", 0.8333, 0.3333, 0.1103], ["Si", 0.0, 0.6667, 0.1103], ["Si", 0.0, 0.1667, 0.1103], ["C", 0.1667, 0.6667, 0.1241], ["C", 0.3333, 0.0, 0.1241], ["C", 0.1667, 0.1667, 0.1241], ["C", 0.3333, 0.5, 0.1241], ["C", 0.5, 0.8333, 0.1241], ["C", 0.5, 0.3333, 0.1241], ["C", 0.6667, 0.6667, 0.1241], ["C", 0.8333, 0.0, 0.1241], ["C", 0.6667, 0.1667, 0.1241], ["C", 0.8333, 0.5, 0.1241], ["C", 0.0, 0.8333, 0.1241], ["C", 0.0, 0.3333, 0.1241], ["Si", 0.1667, 0.6667, 0.1654], ["Si", 0.3333, 0.0, 0.1654], ["Si", 0.1667, 0.1667, 0.1654], ["Si", 0.3333, 0.5, 0.1654], ["Si", 0.5, 0.8333, 0.1654], ["Si", 0.5, 0.3333, 0.1654], ["Si", 0.6667, 0.6667, 0.1654], ["Si", 0.8333, 0.0, 0.1654], ["Si", 0.6667, 0.1667, 0.1654], ["Si", 0.8333, 0.5, 0.1654], ["Si", 0.0, 0.8333, 0.1654], ["Si", 0.0, 0.3333, 0.1654], ["C", 1.0, 0.5, 0.1791], ["C", 0.1667, 0.8333, 0.1791], ["C", 0.0, 0.0, 0.1791], ["C", 0.1667, 0.3333, 0.1791], ["C", 0.3333, 0.6667, 0.1791], ["C", 0.3333, 0.1667, 0.1791], ["C", 0.5, 0.5, 0.1791], ["C", 0.6667, 0.8333, 0.1791], ["C", 0.5, 1.0, 0.1791], ["C", 0.6667, 0.3333, 0.1791], ["C", 0.8333, 0.6667, 0.1791], ["C", 0.8333, 0.1667, 0.1791], ["Si", 1.0, 0.5, 0.2205], ["Si", 0.1667, 0.8333, 0.2205], ["Si", 0.0, 0.0, 0.2205], ["Si", 0.1667, 0.3333, 0.2205], ["Si", 0.3333, 0.6667, 0.2205], ["Si", 0.3333, 0.1667, 0.2205], ["Si", 0.5, 0.5, 0.2205], ["Si", 0.6667, 0.8333, 0.2205], ["Si", 0.5, 1.0, 0.2205], ["Si", 0.6667, 0.3333, 0.2205], ["Si", 0.8333, 0.6667, 0.2205], ["Si", 0.8333, 0.1667, 0.2205], ["C", 0.1667, 0.6667, 0.2343], ["C", 0.3333, 0.0, 0.2343], ["C", 0.1667, 0.1667, 0.2343], ["C", 0.3333, 0.5, 0.2343], ["C", 0.5, 0.8333, 0.2343], ["C", 0.5, 0.3333, 0.2343], ["C", 0.6667, 0.6667, 0.2343], ["C", 0.8333, 0.0, 0.2343], ["C", 0.6667, 0.1667, 0.2343], ["C", 0.8333, 0.5, 0.2343], ["C", 0.0, 0.8333, 0.2343], ["C", 0.0, 0.3333, 0.2343], ["H", 0.1667, 0.6667, 0.2578], ["H", 0.3333, 0.0, 0.2578], ["H", 0.1667, 0.1667, 0.2578], ["H", 0.3333, 0.5, 0.2578], ["H", 0.5, 0.8333, 0.2578], ["H", 0.5, 0.3333, 0.2578], ["H", 0.6667, 0.6667, 0.2578], ["H", 0.8333, 0.0, 0.2578], ["H", 0.6667, 0.1667, 0.2578], ["H", 0.8333, 0.5, 0.2578], ["H", 0.0, 0.8333, 0.2578], ["H", 0.0, 0.3333, 0.2578], ["O", 0.135, 0.6901, 0.9134], ["O", 0.098, 0.192, 0.851], ["O", 0.4279, 0.9669, 0.9147], ["Al", 0.7276, 0.766, 0.8201], ["Ta", 0.7975, 0.7763, 0.7166], ["Ta", 0.3898, 0.0961, 0.6646], ["O", 0.3916, 0.8879, 0.8132], ["O", 0.557, 0.1305, 0.6877], ["Al", 0.8379, 0.5579, 0.8348], ["Al", 0.0625, 0.0439, 0.9265], ["Ta", 0.1598, 0.5052, 0.6595], ["O", 0.5832, 0.8084, 0.8561], ["O", 0.3457, 0.7125, 0.9645], ["O", 0.7216, 0.623, 0.8381], ["O", 0.4998, 0.501, 0.6378], ["O", 0.6359, 0.6179, 0.9073], ["O", 0.4067, 0.2624, 0.8465], ["O", 0.3098, 0.6536, 0.6356], ["O", 0.9861, 0.6065, 0.8581], ["Ta", 0.4809, 0.4765, 0.6795], ["Ta", 0.9495, 0.7179, 0.769], ["O", 0.1301, 0.6087, 0.6895], ["O", 0.1506, 0.8383, 0.634], ["Al", 0.6485, 0.9089, 0.7698], ["Al", 0.0047, 0.2529, 0.8788], ["Ta", 0.0159, 0.8428, 0.6618], ["O", 0.8334, 0.1633, 0.6354], ["O", 0.6388, 0.8518, 0.9632], ["O", 0.9469, 0.7098, 0.6942], ["O", 0.8415, 0.185, 0.9636], ["O", 0.537, 0.3008, 0.9143], ["O", 0.8535, 0.9373, 0.8338], ["Ta", 0.3855, 0.9856, 0.7797], ["Ta", 0.001, 0.3246, 0.9428], ["Ta", 0.4099, 0.1205, 0.932], ["O", 0.236, 0.6204, 0.8003], ["O", 0.6543, 0.6345, 0.6921], ["O", 0.7323, 0.3698, 0.84], ["Ta", 0.143, 0.0614, 0.7588], ["Al", 0.5814, 0.7337, 0.8931], ["O", 0.4918, 0.0155, 0.9648], ["O", 0.8306, 0.6633, 0.964], ["O", 0.1376, 0.8224, 0.9646], ["O", 0.467, 0.0101, 0.6363], ["O", 0.9941, 0.8894, 0.7402], ["O", 0.3397, 0.1221, 0.7579], ["O", 0.7904, 0.0568, 0.7887], ["O", 0.0154, 0.0228, 0.9635], ["O", 0.42, 0.6936, 0.9113], ["Ta", 0.4082, 0.7221, 0.8273], ["O", 0.0033, 0.4865, 0.9636], ["O", 0.2922, 0.7142, 0.8597], ["O", 0.0762, 0.3372, 0.6887], ["O", 0.1344, 0.4267, 0.8618], ["O", 0.2083, 0.9762, 0.6818], ["O", 0.8502, 0.7776, 0.7916], ["Ta", 0.211, 0.3807, 0.7186], ["O", 0.0848, 0.1155, 0.7925], ["O", 0.8381, 0.5441, 0.9182], ["O", 0.9378, 0.5778, 0.7998], ["O", 0.3483, 0.1699, 0.9669], ["O", 0.6629, 0.9251, 0.9055], ["O", 0.5241, 0.5044, 0.9632], ["O", 0.9774, 0.8595, 0.9149], ["Ta", 0.295, 0.3595, 0.8553], ["O", 0.6889, 0.8629, 0.6374], ["O", 0.4425, 0.2863, 0.6793], ["O", 0.1613, 0.3432, 0.9638], ["Ta", 0.4887, 0.8492, 0.9372], ["O", 0.988, 0.3294, 0.8034], ["O", 0.9887, 0.3919, 0.9045], ["O", 0.0087, 0.5818, 0.7472], ["O", 0.3218, 0.1589, 0.6328], ["O", 0.3322, 0.5251, 0.6833], ["Ta", 0.066, 0.4973, 0.7822], ["O", 0.837, 0.3919, 0.6952], ["O", 0.7064, 0.85, 0.7394], ["O", 0.1642, 0.8745, 0.7769], ["O", 0.6776, 0.3104, 0.6379], ["O", 0.8647, 0.6991, 0.6367], ["O", 0.1329, 0.1843, 0.7313], ["O", 0.5583, 0.0738, 0.8608], ["Ta", 0.9333, 0.1187, 0.8181], ["O", 0.9905, 0.9969, 0.6361], ["O", 0.1645, 0.3509, 0.6349], ["O", 0.5198, 0.1612, 0.7997], ["Al", 0.8333, 0.0068, 0.657], ["O", 0.5825, 0.7777, 0.7996], ["O", 0.3347, 0.3953, 0.892], ["Ta", 0.7428, 0.2293, 0.6714], ["Al", 0.67, 0.0013, 0.8706], ["O", 0.1557, 0.4477, 0.7513], ["O", 0.392, 0.5374, 0.8333], ["Ta", 0.5512, 0.2158, 0.8391], ["O", 0.6673, 0.3537, 0.9642], ["O", 0.7918, 0.628, 0.7422], ["O", 0.8412, 0.1485, 0.8582], ["O", 0.5032, 0.9398, 0.7586], ["O", 0.0054, 0.4932, 0.6353], ["O", 0.8923, 0.9107, 0.6839], ["O", 0.0148, 0.1753, 0.9137], ["Al", 0.9704, 0.5638, 0.7077], ["Ta", 0.1186, 0.5858, 0.8789], ["O", 0.2396, 0.0858, 0.9153], ["Ta", 0.6494, 0.4881, 0.9336], ["Ta", 0.9945, 0.7187, 0.934], ["O", 0.4032, 0.4217, 0.7213], ["O", 0.7876, 0.0926, 0.6853]]}, "structure_after_r2scan": {"lattice_angstrom": [[9.228, 5.328, 0.0], [-9.228, 5.328, 0.0], [0.0, 0.0, 45.67]], "sites_fractional": [["Si", 0.0004, 0.4973, 0.5997], ["Si", 0.1657, 0.8324, 0.5978], ["Si", 0.0003, 0.9997, 0.5992], ["Si", 0.1667, 0.3332, 0.5993], ["Si", 0.3321, 0.664, 0.6001], ["Si", 0.3317, 0.1645, 0.5978], ["Si", 0.501, 0.4984, 0.601], ["Si", 0.6698, 0.8359, 0.6022], ["Si", 0.4944, 0.9982, 0.6003], ["Si", 0.6692, 0.3268, 0.6022], ["Si", 0.8375, 0.669, 0.6007], ["Si", 0.8333, 0.1648, 0.5991], ["C", 0.1663, 0.6651, 0.586], ["C", 0.3318, 0.9982, 0.5847], ["C", 0.1658, 0.1665, 0.5859], ["C", 0.3358, 0.4995, 0.5863], ["C", 0.5, 0.8325, 0.5881], ["C", 0.5034, 0.3325, 0.5875], ["C", 0.668, 0.6669, 0.5881], ["C", 0.8343, 0.9994, 0.586], ["C", 0.6651, 0.1625, 0.5864], ["C", 0.8327, 0.4984, 0.5879], ["C", 0.9999, 0.8338, 0.5852], ["C", 0.999, 0.3317, 0.5856], ["Si", 0.1666, 0.6661, 0.5448], ["Si", 0.3332, 0.9995, 0.5442], ["Si", 0.1659, 0.1664, 0.5447], ["Si", 0.3341, 0.5, 0.5451], ["Si", 0.5002, 0.8332, 0.5457], ["Si", 0.5014, 0.3336, 0.5455], ["Si", 0.6669, 0.6669, 0.5458], ["Si", 0.8334, 0.9997, 0.5449], ["Si", 0.6661, 0.1658, 0.5452], ["Si", 0.8328, 0.4994, 0.5456], ["Si", 0.9996, 0.8335, 0.5445], ["Si", 0.9997, 0.3329, 0.5447], ["C", 0.1667, 0.5, 0.5313], ["C", 0.3333, 0.8333, 0.5313], ["C", 0.1667, 1.0, 0.5313], ["C", 0.3333, 0.3333, 0.5313], ["C", 0.5, 0.6667, 0.5313], ["C", 0.5, 0.1667, 0.5313], ["C", 0.6667, 0.5, 0.5313], ["C", 0.8333, 0.8333, 0.5313], ["C", 0.6667, 1.0, 0.5313], ["C", 0.8333, 0.3333, 0.5313], ["C", 0.0, 0.6667, 0.5313], ["C", 0.0, 0.1667, 0.5313], ["Si", 0.1667, 0.5, 0.4898], ["Si", 0.3333, 0.8333, 0.4898], ["Si", 0.1667, 1.0, 0.4898], ["Si", 0.3333, 0.3333, 0.4898], ["Si", 0.5, 0.6667, 0.4898], ["Si", 0.5, 0.1667, 0.4898], ["Si", 0.6667, 0.5, 0.4898], ["Si", 0.8333, 0.8333, 0.4898], ["Si", 0.6667, 1.0, 0.4898], ["Si", 0.8333, 0.3333, 0.4898], ["Si", 0.0, 0.6667, 0.4898], ["Si", 0.0, 0.1667, 0.4898], ["C", 0.1667, 0.6667, 0.476], ["C", 0.3333, 0.0, 0.476], ["C", 0.1667, 0.1667, 0.476], ["C", 0.3333, 0.5, 0.476], ["C", 0.5, 0.8333, 0.476], ["C", 0.5, 0.3333, 0.476], ["C", 0.6667, 0.6667, 0.476], ["C", 0.8333, 0.0, 0.476], ["C", 0.6667, 0.1667, 0.476], ["C", 0.8333, 0.5, 0.476], ["C", 0.0, 0.8333, 0.476], ["C", 0.0, 0.3333, 0.476], ["Si", 0.1667, 0.6667, 0.4346], ["Si", 0.3333, 0.0, 0.4346], ["Si", 0.1667, 0.1667, 0.4346], ["Si", 0.3333, 0.5, 0.4346], ["Si", 0.5, 0.8333, 0.4346], ["Si", 0.5, 0.3333, 0.4346], ["Si", 0.6667, 0.6667, 0.4346], ["Si", 0.8333, 0.0, 0.4346], ["Si", 0.6667, 0.1667, 0.4346], ["Si", 0.8333, 0.5, 0.4346], ["Si", 0.0, 0.8333, 0.4346], ["Si", 0.0, 0.3333, 0.4346], ["C", 1.0, 0.5, 0.421], ["C", 0.1667, 0.8333, 0.421], ["C", 0.0, 0.0, 0.421], ["C", 0.1667, 0.3333, 0.421], ["C", 0.3333, 0.6667, 0.421], ["C", 0.3333, 0.1667, 0.421], ["C", 0.5, 0.5, 0.421], ["C", 0.6667, 0.8333, 0.421], ["C", 0.5, 1.0, 0.421], ["C", 0.6667, 0.3333, 0.421], ["C", 0.8333, 0.6667, 0.421], ["C", 0.8333, 0.1667, 0.421], ["Si", 1.0, 0.5, 0.3795], ["Si", 0.1667, 0.8333, 0.3795], ["Si", 0.0, 0.0, 0.3795], ["Si", 0.1667, 0.3333, 0.3795], ["Si", 0.3333, 0.6667, 0.3795], ["Si", 0.3333, 0.1667, 0.3795], ["Si", 0.5, 0.5, 0.3795], ["Si", 0.6667, 0.8333, 0.3795], ["Si", 0.5, 1.0, 0.3795], ["Si", 0.6667, 0.3333, 0.3795], ["Si", 0.8333, 0.6667, 0.3795], ["Si", 0.8333, 0.1667, 0.3795], ["C", 0.1667, 0.6667, 0.3657], ["C", 0.3333, 0.0, 0.3657], ["C", 0.1667, 0.1667, 0.3657], ["C", 0.3333, 0.5, 0.3657], ["C", 0.5, 0.8333, 0.3657], ["C", 0.5, 0.3333, 0.3657], ["C", 0.6667, 0.6667, 0.3657], ["C", 0.8333, 0.0, 0.3657], ["C", 0.6667, 0.1667, 0.3657], ["C", 0.8333, 0.5, 0.3657], ["C", 0.0, 0.8333, 0.3657], ["C", 0.0, 0.3333, 0.3657], ["H", 0.1667, 0.6667, 0.3423], ["H", 0.3333, 0.0, 0.3423], ["H", 0.1667, 0.1667, 0.3423], ["H", 0.3333, 0.5, 0.3423], ["H", 0.5, 0.8333, 0.3423], ["H", 0.5, 0.3333, 0.3423], ["H", 0.6667, 0.6667, 0.3423], ["H", 0.8333, 0.0, 0.3423], ["H", 0.6667, 0.1667, 0.3423], ["H", 0.8333, 0.5, 0.3423], ["H", 0.0, 0.8333, 0.3423], ["H", 0.0, 0.3333, 0.3423], ["Si", 0.9997, 0.4973, 0.0002], ["Si", 0.1606, 0.8302, 0.0002], ["Si", 0.0018, 0.0022, 0.9989], ["Si", 0.1689, 0.3346, 0.0007], ["Si", 0.3343, 0.6732, 0.9999], ["Si", 0.3354, 0.1671, 0.0019], ["Si", 0.5038, 0.4998, 0.9987], ["Si", 0.6615, 0.8355, 0.999], ["Si", 0.4969, 0.0019, 0.0009], ["Si", 0.6667, 0.3356, 0.0001], ["Si", 0.8321, 0.6667, 0.0001], ["Si", 0.8309, 0.1654, 0.0008], ["C", 0.1646, 0.6652, 0.0135], ["C", 0.3288, 0.9968, 0.0143], ["C", 0.1679, 0.1684, 0.0137], ["C", 0.3361, 0.5034, 0.012], ["C", 0.4991, 0.8365, 0.0146], ["C", 0.5008, 0.3348, 0.0146], ["C", 0.6662, 0.6694, 0.0127], ["C", 0.8325, 0.9996, 0.0126], ["C", 0.6661, 0.168, 0.0135], ["C", 0.8349, 0.501, 0.0137], ["C", 0.9974, 0.8342, 0.0136], ["C", 0.9998, 0.3318, 0.0141], ["Si", 0.1661, 0.6663, 0.055], ["Si", 0.3321, 0.9987, 0.0554], ["Si", 0.1667, 0.1669, 0.0551], ["Si", 0.3343, 0.5006, 0.0545], ["Si", 0.4999, 0.8338, 0.0553], ["Si", 0.5004, 0.334, 0.0553], ["Si", 0.6665, 0.6673, 0.0546], ["Si", 0.8329, 0.9994, 0.0546], ["Si", 0.6665, 0.1668, 0.0551], ["Si", 0.8338, 0.5002, 0.055], ["Si", 0.9992, 0.8334, 0.0549], ["Si", 0.9998, 0.3329, 0.0554], ["C", 0.1667, 0.5, 0.0688], ["C", 0.3333, 0.8333, 0.0688], ["C", 0.1667, 1.0, 0.0688], ["C", 0.3333, 0.3333, 0.0688], ["C", 0.5, 0.6667, 0.0688], ["C", 0.5, 0.1667, 0.0688], ["C", 0.6667, 0.5, 0.0688], ["C", 0.8333, 0.8333, 0.0688], ["C", 0.6667, 1.0, 0.0688], ["C", 0.8333, 0.3333, 0.0688], ["C", 0.0, 0.6667, 0.0688], ["C", 0.0, 0.1667, 0.0688], ["Si", 0.1667, 0.5, 0.1103], ["Si", 0.3333, 0.8333, 0.1103], ["Si", 0.1667, 1.0, 0.1103], ["Si", 0.3333, 0.3333, 0.1103], ["Si", 0.5, 0.6667, 0.1103], ["Si", 0.5, 0.1667, 0.1103], ["Si", 0.6667, 0.5, 0.1103], ["Si", 0.8333, 0.8333, 0.1103], ["Si", 0.6667, 1.0, 0.1103], ["Si", 0.8333, 0.3333, 0.1103], ["Si", 0.0, 0.6667, 0.1103], ["Si", 0.0, 0.1667, 0.1103], ["C", 0.1667, 0.6667, 0.1241], ["C", 0.3333, 0.0, 0.1241], ["C", 0.1667, 0.1667, 0.1241], ["C", 0.3333, 0.5, 0.1241], ["C", 0.5, 0.8333, 0.1241], ["C", 0.5, 0.3333, 0.1241], ["C", 0.6667, 0.6667, 0.1241], ["C", 0.8333, 0.0, 0.1241], ["C", 0.6667, 0.1667, 0.1241], ["C", 0.8333, 0.5, 0.1241], ["C", 0.0, 0.8333, 0.1241], ["C", 0.0, 0.3333, 0.1241], ["Si", 0.1667, 0.6667, 0.1654], ["Si", 0.3333, 0.0, 0.1654], ["Si", 0.1667, 0.1667, 0.1654], ["Si", 0.3333, 0.5, 0.1654], ["Si", 0.5, 0.8333, 0.1654], ["Si", 0.5, 0.3333, 0.1654], ["Si", 0.6667, 0.6667, 0.1654], ["Si", 0.8333, 0.0, 0.1654], ["Si", 0.6667, 0.1667, 0.1654], ["Si", 0.8333, 0.5, 0.1654], ["Si", 0.0, 0.8333, 0.1654], ["Si", 0.0, 0.3333, 0.1654], ["C", 1.0, 0.5, 0.1791], ["C", 0.1667, 0.8333, 0.1791], ["C", 0.0, 0.0, 0.1791], ["C", 0.1667, 0.3333, 0.1791], ["C", 0.3333, 0.6667, 0.1791], ["C", 0.3333, 0.1667, 0.1791], ["C", 0.5, 0.5, 0.1791], ["C", 0.6667, 0.8333, 0.1791], ["C", 0.5, 1.0, 0.1791], ["C", 0.6667, 0.3333, 0.1791], ["C", 0.8333, 0.6667, 0.1791], ["C", 0.8333, 0.1667, 0.1791], ["Si", 1.0, 0.5, 0.2205], ["Si", 0.1667, 0.8333, 0.2205], ["Si", 0.0, 0.0, 0.2205], ["Si", 0.1667, 0.3333, 0.2205], ["Si", 0.3333, 0.6667, 0.2205], ["Si", 0.3333, 0.1667, 0.2205], ["Si", 0.5, 0.5, 0.2205], ["Si", 0.6667, 0.8333, 0.2205], ["Si", 0.5, 1.0, 0.2205], ["Si", 0.6667, 0.3333, 0.2205], ["Si", 0.8333, 0.6667, 0.2205], ["Si", 0.8333, 0.1667, 0.2205], ["C", 0.1667, 0.6667, 0.2343], ["C", 0.3333, 0.0, 0.2343], ["C", 0.1667, 0.1667, 0.2343], ["C", 0.3333, 0.5, 0.2343], ["C", 0.5, 0.8333, 0.2343], ["C", 0.5, 0.3333, 0.2343], ["C", 0.6667, 0.6667, 0.2343], ["C", 0.8333, 0.0, 0.2343], ["C", 0.6667, 0.1667, 0.2343], ["C", 0.8333, 0.5, 0.2343], ["C", 0.0, 0.8333, 0.2343], ["C", 0.0, 0.3333, 0.2343], ["H", 0.1667, 0.6667, 0.2578], ["H", 0.3333, 0.0, 0.2578], ["H", 0.1667, 0.1667, 0.2578], ["H", 0.3333, 0.5, 0.2578], ["H", 0.5, 0.8333, 0.2578], ["H", 0.5, 0.3333, 0.2578], ["H", 0.6667, 0.6667, 0.2578], ["H", 0.8333, 0.0, 0.2578], ["H", 0.6667, 0.1667, 0.2578], ["H", 0.8333, 0.5, 0.2578], ["H", 0.0, 0.8333, 0.2578], ["H", 0.0, 0.3333, 0.2578], ["O", 0.134, 0.6753, 0.9131], ["O", 0.1055, 0.1686, 0.8519], ["O", 0.4268, 0.9526, 0.9147], ["Al", 0.7409, 0.735, 0.8195], ["Ta", 0.8106, 0.7577, 0.7162], ["Ta", 0.391, 0.0854, 0.664], ["O", 0.4015, 0.8592, 0.8124], ["O", 0.5573, 0.1191, 0.6874], ["Al", 0.8495, 0.528, 0.8341], ["Al", 0.0596, 0.0278, 0.9272], ["Ta", 0.164, 0.4954, 0.6592], ["O", 0.589, 0.789, 0.8572], ["O", 0.3423, 0.7026, 0.9646], ["O", 0.7319, 0.5916, 0.8377], ["O", 0.5034, 0.4958, 0.6373], ["O", 0.6347, 0.6007, 0.9075], ["O", 0.4155, 0.2382, 0.8466], ["O", 0.3124, 0.6473, 0.6359], ["O", 0.9959, 0.5798, 0.858], ["Ta", 0.4877, 0.4672, 0.6787], ["Ta", 0.9661, 0.6934, 0.7684], ["O", 0.1365, 0.5931, 0.6907], ["O", 0.1563, 0.8355, 0.6337], ["Al", 0.6584, 0.8812, 0.7709], ["Al", 0.0103, 0.2324, 0.879], ["Ta", 0.0195, 0.8358, 0.661], ["O", 0.8336, 0.156, 0.6354], ["O", 0.6374, 0.8436, 0.9636], ["O", 0.9573, 0.6991, 0.6928], ["O", 0.8386, 0.1761, 0.9637], ["O", 0.5379, 0.2842, 0.9149], ["O", 0.8653, 0.9064, 0.8337], ["Ta", 0.3974, 0.958, 0.7788], ["Ta", 0.999, 0.3141, 0.9432], ["Ta", 0.407, 0.1052, 0.9325], ["O", 0.2479, 0.5887, 0.8006], ["O", 0.6633, 0.6209, 0.6923], ["O", 0.7433, 0.3402, 0.8386], ["Ta", 0.1566, 0.0413, 0.7578], ["Al", 0.5793, 0.7161, 0.8944], ["O", 0.4898, 0.0059, 0.9648], ["O", 0.8303, 0.6543, 0.9639], ["O", 0.1363, 0.8142, 0.9644], ["O", 0.4704, 0.0036, 0.6359], ["O", 0.0076, 0.8675, 0.7405], ["O", 0.3515, 0.0955, 0.7572], ["O", 0.7981, 0.029, 0.79], ["O", 0.0131, 0.0124, 0.9639], ["O", 0.4165, 0.6765, 0.9119], ["Ta", 0.4182, 0.6955, 0.8277], ["O", 0.0022, 0.4788, 0.9635], ["O", 0.3006, 0.6922, 0.8592], ["O", 0.081, 0.3222, 0.6885], ["O", 0.1472, 0.4055, 0.8641], ["O", 0.2109, 0.9672, 0.6821], ["O", 0.8594, 0.7454, 0.7909], ["Ta", 0.2167, 0.3594, 0.7178], ["O", 0.0939, 0.0872, 0.7923], ["O", 0.8367, 0.5279, 0.9189], ["O", 0.9494, 0.5504, 0.7996], ["O", 0.349, 0.1645, 0.9666], ["O", 0.6615, 0.9068, 0.9064], ["O", 0.524, 0.4958, 0.9632], ["O", 0.9737, 0.8439, 0.9149], ["Ta", 0.3038, 0.3335, 0.8568], ["O", 0.6899, 0.8555, 0.6373], ["O", 0.4469, 0.2771, 0.679], ["O", 0.1597, 0.3362, 0.9639], ["Ta", 0.4862, 0.836, 0.9376], ["O", 0.9998, 0.3014, 0.8044], ["O", 0.9902, 0.3766, 0.9044], ["O", 0.0216, 0.5573, 0.7473], ["O", 0.3213, 0.151, 0.6331], ["O", 0.3359, 0.5098, 0.683], ["Ta", 0.0759, 0.468, 0.7828], ["O", 0.8399, 0.3798, 0.6949], ["O", 0.7201, 0.8242, 0.741], ["O", 0.1772, 0.8472, 0.7763], ["O", 0.6796, 0.3047, 0.638], ["O", 0.8675, 0.6932, 0.6364], ["O", 0.1475, 0.1621, 0.73], ["O", 0.5628, 0.049, 0.8606], ["Ta", 0.9438, 0.0887, 0.8185], ["O", 0.9916, 0.9912, 0.6362], ["O", 0.1652, 0.3425, 0.6346], ["O", 0.5275, 0.1314, 0.7996], ["Al", 0.8348, 0.9969, 0.6568], ["O", 0.594, 0.7488, 0.8004], ["O", 0.3431, 0.3677, 0.8936], ["Ta", 0.7432, 0.2182, 0.6709], ["Al", 0.6752, 0.9796, 0.871], ["O", 0.1618, 0.4171, 0.7518], ["O", 0.4037, 0.5131, 0.8354], ["Ta", 0.5594, 0.1912, 0.8386], ["O", 0.6678, 0.3445, 0.9648], ["O", 0.8144, 0.6063, 0.7399], ["O", 0.848, 0.1203, 0.8583], ["O", 0.5167, 0.9121, 0.7583], ["O", 0.0103, 0.4891, 0.6357], ["O", 0.8961, 0.8995, 0.6844], ["O", 0.0156, 0.1607, 0.9143], ["Al", 0.9746, 0.5493, 0.7079], ["Ta", 0.1295, 0.5677, 0.88], ["O", 0.2354, 0.0672, 0.9158], ["Ta", 0.6477, 0.4726, 0.9343], ["Ta", 0.9932, 0.7045, 0.934], ["O", 0.4122, 0.4124, 0.7211], ["O", 0.7879, 0.0811, 0.6851]]}, "definitions": "The barrier for holes is the channel's valence edge less the insulator's, and that for electrons is the insulator's conduction edge less the channel's. By our own rule, the glass's valence edge passes over one filled level for every 20 anions, which in oxides usually puts it 0.2 to 0.7 eV under the highest, and with nitrogen can put it further. Its conduction edge passes over up to as many empty levels that are spread over fewer than ten atoms.", "run_times": ["r²SCAN and HSE06 on the channel's crystal (8 atoms): 8 s on 16 vCPUs (Intel Xeon).", "melt, quench and vibrations of the glass with PET-MAD, 6 runs (96 atoms): 1,826 to 2,094 s each on 4 vCPUs (AMD EPYC).", "r²SCAN relaxation of the glass in the DFT code, 6 runs (96 atoms): 164 to 780 s each on 16 vCPUs (AMD EPYC).", "levels of the glass in the DFT code, once with HSE06 and twice with dielectric-dependent PBE0, 6 runs (96 atoms): 174 to 640 s each on 16 vCPUs (AMD EPYC, Intel Xeon).", "melt and quench of the insulator on the channel with PET-MAD, 10 runs (276 atoms): 611 to 3,280 s each on 16 vCPUs (AMD EPYC, Intel Xeon).", "r²SCAN relaxation of the stack in the DFT code, 10 runs (372 atoms): 207 to 531 s each on 16 vCPUs (AMD EPYC, Intel Xeon)."]}